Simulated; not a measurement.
{"series": "Responses to fields and strains: ZrO2 with 4 X on cation sites, in a cell of 32 formula units, with the dopants filling adjacent cation planes in turn, normal to the polar phase's b axis, stress-free", "what_changes": "the element X", "about": "These values are gathered from the members' own records, and the series may have further members that aren't given here. A pair of members is compared in the methods that have both. The methods disagree on it if two put it in opposite orders, each by more than any stated margin, and it's otherwise too close to tell if one is within that margin. Signs are counted likewise. A percentage is null where the mean size is within the margin. Agreement between methods doesn't show that they're right.", "quantities": [{"quantity": "the tetragonal phase's mean static permittivity", "methods_and_checks": ["DFT, for one domain at 0 K, from structures that the learned potential PET-MAD proposed. Each functional has its own relaxations. Against measurements, the static permittivity of stress-free cells in r²SCAN+rVV10 had errors of −31 to +145% (8 values) in HfO2 and its alloys and −11 to +27% (6 values) in ZrO2 and its alloys."], "members": [{"member": "Si", "r²SCAN+rVV10": 28.6, "r²SCAN": 31.0, "PBEsol": 30.2, "LDA": 27.9, "HSE06": 29.1}, {"member": "Ge", "r²SCAN+rVV10": 29.9, "r²SCAN": 32.3, "PBEsol": 31.3, "LDA": 28.7, "HSE06": 30.5}, {"member": "Ce", "r²SCAN+rVV10": 47.0, "r²SCAN": 55.0, "PBEsol": 49.0, "LDA": 38.9, "HSE06": 51.9}], "agreement": {"margin": 0.4, "all methods": {"on_each_member's_sign": {"agree": 3, "disagree": 0}, "on_each_pair's_order": {"agree": 3, "disagree": 0}}, "r²SCAN against r²SCAN+rVV10": {"on_each_member's_sign": {"agree": 3, "disagree": 0}, "on_each_pair's_order": {"agree": 3, "disagree": 0}, "mean_difference": 4.27, "mean_absolute_difference_as_percent_of_the_mean_size": 12.1, "mean_absolute_difference_in_changes_between_members_as_percent_of_their_mean_size": 30.4}, "PBEsol against r²SCAN+rVV10": {"on_each_member's_sign": {"agree": 3, "disagree": 0}, "on_each_pair's_order": {"agree": 3, "disagree": 0}, "mean_difference": 1.67, "mean_absolute_difference_as_percent_of_the_mean_size": 4.7, "mean_absolute_difference_in_changes_between_members_as_percent_of_their_mean_size": 3.3}, "LDA against r²SCAN+rVV10": {"on_each_member's_sign": {"agree": 3, "disagree": 0}, "on_each_pair's_order": {"agree": 3, "disagree": 0}, "mean_difference": -3.33, "mean_absolute_difference_as_percent_of_the_mean_size": 9.5, "mean_absolute_difference_in_changes_between_members_as_percent_of_their_mean_size": 40.2}, "HSE06 against r²SCAN+rVV10": {"on_each_member's_sign": {"agree": 3, "disagree": 0}, "on_each_pair's_order": {"agree": 3, "disagree": 0}, "mean_difference": 2.0, "mean_absolute_difference_as_percent_of_the_mean_size": 5.7, "mean_absolute_difference_in_changes_between_members_as_percent_of_their_mean_size": 23.9}}}, {"quantity": "the monoclinic phase's mean static permittivity", "methods_and_checks": ["DFT, for one domain at 0 K, from structures that the learned potential PET-MAD proposed. Each functional has its own relaxations. Against measurements, the static permittivity of stress-free cells in r²SCAN+rVV10 had errors of −31 to +145% (8 values) in HfO2 and its alloys and −11 to +27% (6 values) in ZrO2 and its alloys."], "members": [{"member": "Si", "note": "No value in r²SCAN+rVV10. It relaxed to a structure nearer to the tetragonal phase."}, {"member": "Ge", "note": "In r²SCAN+rVV10 and r²SCAN the monoclinic cell lies 25 to 26% of the way from the pure phase to the polar phase, so its permittivity can be far from an undistorted one's.", "r²SCAN+rVV10": 19.2, "r²SCAN": 19.4, "PBEsol": 19.8, "LDA": 18.9, "HSE06": 18.6}, {"member": "Ce", "r²SCAN+rVV10": 21.8, "PBEsol": 22.6, "LDA": 21.3, "HSE06": 21.5}], "agreement": {"margin": 0.2, "all methods": {"on_each_member's_sign": {"agree": 2, "disagree": 0}, "on_each_pair's_order": {"agree": 1, "disagree": 0}}, "PBEsol against r²SCAN+rVV10": {"on_each_member's_sign": {"agree": 2, "disagree": 0}, "on_each_pair's_order": {"agree": 1, "disagree": 0}, "mean_difference": 0.7, "mean_absolute_difference_as_percent_of_the_mean_size": 3.4, "mean_absolute_difference_in_changes_between_members_as_percent_of_their_mean_size": 7.7}, "LDA against r²SCAN+rVV10": {"on_each_member's_sign": {"agree": 2, "disagree": 0}, "on_each_pair's_order": {"agree": 1, "disagree": 0}, "mean_difference": -0.4, "mean_absolute_difference_as_percent_of_the_mean_size": 2.0, "mean_absolute_difference_in_changes_between_members_as_percent_of_their_mean_size": 7.7}, "HSE06 against r²SCAN+rVV10": {"on_each_member's_sign": {"agree": 2, "disagree": 0}, "on_each_pair's_order": {"agree": 1, "disagree": 0}, "mean_difference": -0.45, "mean_absolute_difference_as_percent_of_the_mean_size": 2.2, "mean_absolute_difference_in_changes_between_members_as_percent_of_their_mean_size": 11.5}}}]}